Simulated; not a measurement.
{"formula": "FeNi2Rh", "space_group": "I-4m2", "property": "magnetic ground state among collinear orders", "method": {"name": "r²SCAN", "program": "dft", "known_error": "On metals of V to Ni other than oxides and halides in our tests, it told rightly whether a magnet has a net moment or is an antiferromagnet in 82 of 96, made strong magnets' net moments 14% too large on average, and gave moments to 13 of 22 that have no magnetic order. Its competing phases and elements may have used any of our builds. Put on one zero, their energies agreed within 0.13 meV per atom in nine of ten, but about one magnetic run in fifty ended in another state."}, "notes": ["The moments are spins alone, and a site's is that within a sphere whose radius is about 0.4 of its atom's shortest bond.", "A label such as Ni1 counts that element's sites, in the structure's order.", "Moments that are too large can reverse the polarisation's sign, as they do in iron.", "r²SCAN puts the magnetic metals Cr, Fe and Co too low in energy beside many of their compounds, so one that has been made can seem unstable, most of all where that element is among its competing phases.", "In our tests r²SCAN made most magnetic metals' net moments too large, a few by over half. A weak moment can be several times too large, and even a large one may not be real."], "caution": "Some of these results are doubtful; see the notes after them.", "values": {"magnetic_order": "ferromagnetic", "kind_of_order_is_decided_in_this_method": true, "net_moment_μB_per_formula_unit": 5.44, "magnetisation_T": 1.33, "site_moments_μB": {"Fe": 3.19, "Ni1": 0.93, "Ni2": 0.85, "Rh": 0.75}, "spin_polarisation_at_fermi_level_percent": -58, "list_of_orders": [{"order": "parallel spins", "energy_meV_per_magnetic_atom": 0}, {"order": "spins opposed in none of the Fe–Fe pairs at 3.67 Å and half at 4.39 Å", "energy_meV_per_magnetic_atom": 24}, {"order": "spins opposed in none of the Fe–Fe pairs at 3.67 Å and all at 4.39 Å", "energy_meV_per_magnetic_atom": 64}, {"order": "spins opposed in half of the Fe–Fe pairs at 3.67 Å and 1/4 at 4.39 Å", "energy_meV_per_magnetic_atom": 69}, {"order": "spins opposed in all of the Fe–Fe pairs at 3.67 Å and half at 4.39 Å", "energy_meV_per_magnetic_atom": 92}]}, "structure": {"cell": {"a": 3.662, "c": 7.1}, "sites": [["Fe", "2a", 0, 0, 0], ["Ni", "2b", 0, 0, 0.5], ["Ni", "2c", 0, 0.5, 0.25], ["Rh", "2d", 0, 0.5, 0.75]], "relaxed_in": "r²SCAN", "starting_structure": "a calculated one from the Alexandria database"}, "ground_state": {"method": "r²SCAN", "program": "dft", "energy_above_hull_meV_per_atom": 46}, "notes_on_the_results": {"notes": ["By their coarse meshes of k-points, the list's energies can be several meV off.", "The polarisation is averaged over about 0.1 eV, and is negative since it favours the minority spin.", "The crystal lies 46 meV per atom above another structure of this formula, one from Alexandria in space group P4/mmm.", "This is the lowest state found from ten collinear starts. The list's distances and energies, per Fe or Ni atom, are from rougher runs with fewer k-points, on the structure relaxed from parallel spins. With the two compared states relaxed and with the full k-points, the best other state of short period (spins opposed in none of the pairs at 3.67 Å and all at 4.39 Å) lies 61 meV per Fe or Ni atom higher. An order that turns over less often, as with two layers up and two down, or unevenly, as with one spin in four, lies closer to parallel spins, at +24 meV per Fe or Ni atom with the full k-points, but isn't counted as the best other state. The list leaves out further states, from +82 up.", "The ground state leaves out spin–orbit coupling, which is strong on Rh, and can change or remove the moments, and with them the order and any gap."]}}